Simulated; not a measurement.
{"molecule": "Hf(NEt2)3", "what": "How tris(diethylamido)hafnium ionises, takes up an electron and breaks into ions, in the gas", "formula": "C12H30HfN3", "ligands": {"NEt2": "diethylamido"}, "about": "Each species is calculated as one molecule in vacuum, in its lowest form found. Molecules are chosen to fill series, and some have never been made.", "series": ["The ions of M(NEt2)3, in the gas", "The ions of HfX3, in the gas", "The ions of HfCl₃₋ₙ(NEt2)ₙ, in the gas", "The ions of Hf(NEt2)ₙ, in the gas", "Ions by the loss of NEt2 from M(NEt2)3, in the gas", "Ions by the loss of X from HfX3, in the gas", "Ions by the loss of NEt2 from Hf(NEt2)ₙ, in the gas"], "method": {"program": "PySCF 2.15.1, with density fitting. Our own code converges most of its orbitals, by direct minimisation, moves the atoms, and does some of its sums in a faster order.", "structures": "Relaxed in ωB97X-D3(BJ) and def2-TZVP (def2-SVP on C and H past 12 atoms), with core potentials beyond Kr, and with diffuse s and p functions for an anion. Differences of its forces gave the harmonic vibrations. Hirshfeld's charges and spins rest on spherical, spin-restricted Hartree–Fock atoms in their ground configurations, with fractional fillings.", "search": "A neutral's shapes, conformers and spins were searched with the learned potential OrbMol-v2, and then with DFT. Each ion was relaxed in its likely spins, first in def2-SVP, from the neutral's structure, from forms that the potential proposed and, with up to 8 atoms, from stretched and bent ones. It's the lowest form that any start reached, even if its bonds changed. Other isomers weren't searched for, and may lie lower.", "energies": "Differences of single points on those structures, with all electrons and scalar relativity (X2C), in x2c-TZVPPall with diffuse s, p and d functions (on H, x2c-TZVPall with a diffuse s). Each electronic state is the lowest found in ωB97X-D3(BJ), and the other methods start from it. Open shells are unrestricted, and so is a singlet where that was found to lower it. The main method is ωB97M-V, whose VV10 term is added after convergence, and B2GP-PLYP is a double hybrid. Each species has the spin that is lowest in ωB97M-V, unless all three other functionals put another lower. PBE0, and r²SCAN more so, tend to spread a hole or an extra electron too widely, which makes such ions too stable. An anion counts only if it holds its electron, in ωB97M-V and at its own structure, since the energy of one that doesn't depends on the basis.", "shared_terms": "Every method's value includes the same spin–orbit shift, from two-component X2C with Boettger's screening, in a split-valence basis, with 30% exact and 70% non-collinear Slater exchange, whose spin part is scaled where a transition metal's spin would otherwise change. In tests that scaling itself lowered a state by up to 0.14 eV (2% of an ionisation energy), and which states had it isn't recorded. The shift can also miss much of a degenerate level's lowering, which matters most in small radicals of heavy metals. Adiabatic values and thresholds are for 0 K, with the same unscaled zero-point energies. Vertical ones have none. An affinity is positive where the anion lies below the neutral.", "neutrals_whose_search_was_refined_in_PBE0-D3(BJ)_in_dft": ["Hf(NEt2)3", "NEt2"]}, "checks_against_measurements": ["On 24 measured vertical ionisation energies of transition metals' compounds (d⁰ and d¹⁰ halides and oxides, metallocenes and two carbonyls), ωB97M-V is off by a mean of 0.22 eV (2.3%), which passes the limit of 5% that was set beforehand, as do its trends. It had no case like this one, so this counts as unchecked.", "On 23 measured adiabatic ionisation energies of transition metals' compounds (small oxides, carbonyls, Cp compounds and three monofluorides), ωB97M-V is off by a mean of 0.22 eV (2.9%), which passes the limit of 5% that was set beforehand, as do its trends. It had no case like this one, so this counts as unchecked.", "On 36 measured adiabatic electron affinities of transition metals' compounds (mostly oxides and carbonyls, with only two halides), ωB97M-V is off by a mean of 0.20 eV (9.8%), which passes the limit of 12% that was set beforehand, as do its trends. It had no case like this one, so this counts as unchecked.", "On 14 measured vertical detachment energies (two thirds of them of metal halides' closed-shell anions), ωB97M-V is off by a mean of 0.13 eV (2.7%), but that is too few to judge. It gave no value for 1 more. Its mean signed error is -2.0%, and its largest is 0.22 eV. Its differences between related molecules are 17% off, and 5 of the 5 that are clearly not zero have the right sign. The other methods' mean errors are PBE0-D3(BJ) 11.1% on 14, r²SCAN-D4 15.0% on 14, B2GP-PLYP-D3(BJ) 5.4% on 14, CCSD(T) 1.2% on 14.", "On 16 measured thresholds of dissociative ionisation (of halomethanes, three hydrides and three carbonyls), ωB97M-V is off by a mean of 0.25 eV (2.1%), which passes the limit of 3% that was set beforehand, as do its trends. It had no case like this one, so this counts as unchecked.", "Vertical affinities and the other thresholds have no check of their own."], "check_of_the_search": "120 of these molecules, of up to 25 atoms, were drawn at random and calculated again from other starts, with twice the search. Of 63 main-group ones, 59 kept their ionisation energies and adiabatic affinity within 0.05 eV (about 0.5% of an ionisation energy), and in 1 a value changed by over 0.2 eV or only one search found the ion. Of 57 with a transition metal, 54 kept their ionisation energies and adiabatic affinity within 0.05 eV (about 0.5% of an ionisation energy), and in none a value changed by over 0.2 eV or only one search found the ion.", "check_in_a_second_code": "Psi4 1.11 repeated ωB97M-V's single points for 56 small molecules drawn at random, from its own first guess and with no search for the electronic state. Of 99 adiabatic ionisation energies and affinities, 88 agree within 0.02 eV (about 0.2% of an ionisation energy, or 1% of an affinity), and 9 differ by over 0.1 eV. In 8 of those Psi4's total energies are the higher, as they would be if it stopped in a higher state. The median difference is 0.3 meV. ", "doubts": ["Some of these results are doubtful; see the notes after them."], "ionisation": {"vertical_ionisation_energy": {"eV": {"ωB97M-V": 5.16, "PBE0-D3(BJ)": 5.17, "r²SCAN-D4": 5.19, "B2GP-PLYP-D3(BJ)": 5.08}, "agreement": "They agree on its sign, and span 0.11 eV (2% of ωB97M-V's).", "of_which_eV": {"spin–orbit": 0.01}}, "adiabatic_ionisation_energy": {"the_ion_is": "rearranged", "eV": {"ωB97M-V": 4.57, "PBE0-D3(BJ)": 4.6, "r²SCAN-D4": 4.62, "B2GP-PLYP-D3(BJ)": 4.54}, "agreement": "They agree on its sign, and span 0.08 eV (2% of ωB97M-V's).", "of_which_eV": {"zero-point": 0.07, "spin–orbit": -0.03}}, "the_ion's_relaxation_from_the_neutral's_structure_in_ωB97M-V_eV": -0.63, "the_orbital_that_is_emptied_in_ωB97M-V": {"percent_on": {"Hf 5d": 51, "Hf 6s": 32, "beyond the free atoms' filled and partly filled shells": 8}, "rms_radius_Å": 1.8, "without_that_electron_it_is_a": "singlet"}, "notes": ["Hf(NEt2)3⁺ has 3 new Hf–C contacts at a bonding distance (2.68, 2.69, 2.73 Å).", "A spectrum is unlikely to show the adiabatic value, since that form is so unlike the neutral, and a barrier may lie between them.", "In the search's def2-SVP, the lowest form with the neutral's bonds is a triplet 2.6 eV higher, which may not be a minimum."]}, "attachment": {"adiabatic_electron_affinity": {"eV": {"ωB97M-V": 0.06, "PBE0-D3(BJ)": 0.01, "r²SCAN-D4": -0.01, "B2GP-PLYP-D3(BJ)": 0.07}, "agreement": "They leave its sign open, as one is within 0.05 eV of zero, and span 0.08 eV (133% of ωB97M-V's).", "of_which_eV": {"zero-point": 0.08, "spin–orbit": 0.0}}, "anion's_vertical_detachment_energy": {"eV": {"ωB97M-V": 0.1, "PBE0-D3(BJ)": 0.04, "r²SCAN-D4": 0.03, "B2GP-PLYP-D3(BJ)": 0.1}, "agreement": "They leave its sign open, as one is within 0.05 eV of zero, and span 0.07 eV (70% of ωB97M-V's).", "of_which_eV": {"spin–orbit": 0.01}}, "the_extra_electron's_orbital_in_the_relaxed_anion_in_ωB97M-V": {"percent_on": {"Hf 5d": 39, "Hf 6s": 35, "beyond the free atoms' filled and partly filled shells": 15}, "rms_radius_Å": 2.5, "without_that_electron_it_is_a": "doublet"}, "notes": ["At the neutral's structure, Hf(NEt2)3⁻ isn't bound in these calculations, so no vertical affinity is given."]}, "breaking": {"a_threshold_is": "The least energy that an electron has to bring, for two parts at rest in their lowest forms. An ion can appear later than that, since no barrier or rate of breaking is calculated, and attachment happens only at the molecule's resonances, which aren't calculated either. A negative threshold means that the step gives out energy. To break a bond into neutrals or an ion pair, an electron usually has to excite the molecule first, which can take several eV more than the energy given. Only the breaks that are listed were calculated, and another, such as one within a ligand or the loss of H2 or HX, may need less.", "breaks": [{"parts": [{"species": "Hf(NEt2)2", "name": "bis(diethylamido)hafnium", "spins": {"Hf(NEt2)2": "singlet", "Hf(NEt2)2⁺": "doublet", "Hf(NEt2)2⁻": "doublet"}, "in_ωB97M-V_eV": {"adiabatic ionisation energy, to Hf(NEt2)2⁺ (rearranged)": 5.21, "adiabatic electron affinity": 0.03}, "notes": ["Hf(NEt2)2⁺ has 2 new Hf–C contacts at a bonding distance (2.66 Å).", "In the search's def2-SVP, the lowest form with the neutral's bonds is a doublet 0.3 eV higher, which may not be a minimum."]}, {"species": "NEt2", "name": "diethylaminyl radical", "spins": {"NEt2": "doublet", "NEt2⁺": "singlet", "NEt2⁻": "singlet"}, "in_ωB97M-V_eV": {"adiabatic ionisation energy, to NEt2⁺ (rearranged)": 5.09, "adiabatic electron affinity": 0.66}, "notes": ["NEt2⁺ has 1 stretched or broken C–H bond (1.97 Å) and 1 new N–H contact at a bonding distance (1.02 Å).", "In the search's def2-SVP, the lowest form with the neutral's bonds is a triplet 3.6 eV higher, which may not be a minimum."]}], "thresholds": [{"bond dissociation energy at 0 K": "Hf(NEt2)3 → Hf(NEt2)2 + NEt2", "eV": {"ωB97M-V": 3.83, "PBE0-D3(BJ)": 3.95, "r²SCAN-D4": 4.12, "B2GP-PLYP-D3(BJ)": 3.97}, "agreement": "They agree on its sign, and span 0.29 eV (8% of ωB97M-V's).", "of_which_eV": {"zero-point": -0.08, "spin–orbit": 0.07}}, {"dissociative ionisation": "e⁻ + Hf(NEt2)3 → Hf(NEt2)2⁺ (rearranged) + NEt2 + 2 e⁻", "eV": {"ωB97M-V": 9.04, "PBE0-D3(BJ)": 8.9, "r²SCAN-D4": 8.84, "B2GP-PLYP-D3(BJ)": 9.09}, "agreement": "They agree on its sign, and span 0.25 eV (3% of ωB97M-V's).", "of_which_eV": {"zero-point": -0.08, "spin–orbit": 0.04}, "dissociation_energy_of_Hf(NEt2)3⁺_into_these_in_ωB97M-V_eV": 4.48}, {"dissociative ionisation": "e⁻ + Hf(NEt2)3 → Hf(NEt2)2 + NEt2⁺ (rearranged) + 2 e⁻", "eV": {"ωB97M-V": 8.92, "PBE0-D3(BJ)": 9.12, "r²SCAN-D4": 9.38, "B2GP-PLYP-D3(BJ)": 9.03}, "agreement": "They agree on its sign, and span 0.46 eV (5% of ωB97M-V's).", "of_which_eV": {"zero-point": 0.05, "spin–orbit": 0.07}, "dissociation_energy_of_Hf(NEt2)3⁺_into_these_in_ωB97M-V_eV": 4.36}, {"dissociative attachment": "e⁻ + Hf(NEt2)3 → Hf(NEt2)2⁻ + NEt2", "eV": {"ωB97M-V": 3.8, "PBE0-D3(BJ)": 3.77, "r²SCAN-D4": 3.75, "B2GP-PLYP-D3(BJ)": 4.0}, "agreement": "They agree on its sign, and span 0.25 eV (7% of ωB97M-V's).", "of_which_eV": {"zero-point": -0.15, "spin–orbit": 0.01}, "dissociation_energy_of_Hf(NEt2)3⁻_into_these_in_ωB97M-V_eV": 3.86}, {"dissociative attachment": "e⁻ + Hf(NEt2)3 → Hf(NEt2)2 + NEt2⁻", "eV": {"ωB97M-V": 3.17, "PBE0-D3(BJ)": 3.37, "r²SCAN-D4": 3.52, "B2GP-PLYP-D3(BJ)": 3.3}, "agreement": "They agree on its sign, and span 0.35 eV (11% of ωB97M-V's).", "of_which_eV": {"zero-point": -0.16, "spin–orbit": 0.07}, "dissociation_energy_of_Hf(NEt2)3⁻_into_these_in_ωB97M-V_eV": 3.23}, {"ion pair": "e⁻ + Hf(NEt2)3 → Hf(NEt2)2⁺ (rearranged) + NEt2⁻ + e⁻", "eV": {"ωB97M-V": 8.38, "PBE0-D3(BJ)": 8.32, "r²SCAN-D4": 8.24, "B2GP-PLYP-D3(BJ)": 8.43}, "agreement": "They agree on its sign, and span 0.19 eV (2% of ωB97M-V's).", "of_which_eV": {"zero-point": -0.16, "spin–orbit": 0.04}}]}], "notes": ["In ωB97M-V the lowest dissociative ionisation here is e⁻ + Hf(NEt2)3 → Hf(NEt2)2 + NEt2⁺ (rearranged) + 2 e⁻, at 8.92 eV. Another is lower in PBE0-D3(BJ) and r²SCAN-D4.", "In ωB97M-V the lowest dissociative attachment here is e⁻ + Hf(NEt2)3 → Hf(NEt2)2 + NEt2⁻, at 3.17 eV. It's the lowest in the other methods too."]}, "structures": [{"species": "Hf(NEt2)3", "spin": "doublet", "⟨S²⟩_in_ωB97M-V": 0.75, "in_ωB97X-D3(BJ)": {"parts": [{"part": "Hf", "count": 1, "Hirshfeld_charge_e": 0.45, "Hirshfeld_spin": 0.84}, {"part": "NEt2", "count": 1, "distances_Å": {"Hf–N": 2.054}, "Hirshfeld_charge_e": -0.15, "Hirshfeld_spin": 0.06}, {"part": "NEt2", "count": 2, "distances_Å": {"Hf–N": 2.036}, "Hirshfeld_charge_e": -0.14, "Hirshfeld_spin": 0.06}], "angles_degrees": {"N–Hf–N": [109, 111, 118]}, "zero_point_energy_eV": 11.356, "atoms_Å": "Hf 0.000 0.000 0.000; C -2.966 1.087 -2.516; C -2.858 0.305 -1.205; N -1.860 0.824 -0.280; C -2.247 2.068 0.363; C -1.200 2.516 1.379; H -3.255 2.135 -2.344; H -3.723 0.638 -3.179; H -1.999 1.084 -3.043; H -3.850 0.274 -0.710; H -2.604 -0.741 -1.446; H -2.392 2.879 -0.378; H -3.222 1.942 0.874; H -1.509 3.440 1.891; H -0.227 2.722 0.900; H -1.044 1.741 2.150; C 0.744 2.783 -2.066; C 1.911 2.366 -1.178; N 1.618 1.149 -0.453; C 2.775 0.465 0.110; C 3.496 1.226 1.222; H 0.975 3.711 -2.612; H 0.517 1.994 -2.801; H -0.168 2.956 -1.475; H 2.161 3.198 -0.489; H 2.811 2.215 -1.808; H 2.435 -0.512 0.528; H 3.496 0.203 -0.692; H 2.798 1.455 2.043; H 3.911 2.175 0.851; H 4.330 0.632 1.629; C 0.490 -2.444 -3.338; C 1.109 -2.227 -1.956; N 0.161 -1.784 -0.949; C -0.894 -2.721 -0.582; C -0.402 -4.015 0.065; H -0.017 -1.526 -3.679; H -0.252 -3.258 -3.331; H 1.264 -2.709 -4.076; H 1.624 -3.154 -1.636; H 1.894 -1.457 -2.035; H -1.563 -2.208 0.141; H -1.537 -2.964 -1.451; H -1.253 -4.638 0.386; H 0.200 -4.614 -0.635; H 0.219 -3.790 0.946"}}, {"species": "Hf(NEt2)3⁺", "spin": "singlet", "spins_relaxed": ["singlet", "triplet"], "starts_relaxed": {"by the learned potential": 52, "by DFT": 3}, "in_ωB97X-D3(BJ)": {"parts": [{"part": "Hf", "count": 1, "Hirshfeld_charge_e": 0.7}, {"part": "NEt2", "count": 2, "distances_Å": {"Hf–N": 1.996}, "Hirshfeld_charge_e": 0.11}, {"part": "NEt2", "count": 1, "distances_Å": {"Hf–N": 1.996}, "Hirshfeld_charge_e": 0.08}], "angles_degrees": {"N–Hf–N": [104, 109, 111]}, "zero_point_energy_eV": 11.425, "atoms_Å": "Hf 0.000 0.000 0.000; C -1.704 -0.196 -3.101; C -1.512 1.222 -2.589; N -0.830 1.264 -1.303; C -0.652 2.624 -0.790; C -0.101 2.612 0.642; H -2.200 -0.183 -4.082; H -0.738 -0.712 -3.218; H -2.325 -0.789 -2.413; H -2.493 1.726 -2.500; H -0.929 1.809 -3.324; H -1.623 3.150 -0.786; H 0.031 3.209 -1.434; H -0.057 3.625 1.065; H -0.763 2.053 1.342; H 0.938 2.231 0.697; C 1.819 -0.758 1.891; C 2.735 -0.473 0.694; N 1.951 0.063 -0.416; C 2.724 0.685 -1.488; C 3.658 -0.271 -2.226; H 1.094 -1.570 1.682; H 1.288 0.159 2.235; H 2.384 -1.093 2.772; H 3.506 0.259 1.000; H 3.264 -1.403 0.421; H 3.315 1.523 -1.068; H 2.006 1.126 -2.198; H 3.100 -1.107 -2.672; H 4.180 0.262 -3.034; H 4.427 -0.688 -1.558; C 0.939 -2.976 -1.725; C -0.421 -3.044 -1.053; N -0.739 -1.834 -0.310; C -2.008 -1.928 0.413; C -2.233 -0.699 1.304; H 1.137 -3.903 -2.282; H 0.990 -2.136 -2.435; H 1.744 -2.843 -0.987; H -0.458 -3.913 -0.369; H -1.207 -3.217 -1.813; H -2.862 -2.027 -0.283; H -2.009 -2.828 1.053; H -3.134 -0.808 1.923; H -2.396 0.229 0.720; H -1.411 -0.560 2.044"}}, {"species": "Hf(NEt2)3⁻", "spin": "singlet", "spins_relaxed": ["singlet", "triplet"], "starts_relaxed": {"by the learned potential": 72, "by DFT": 6}, "in_ωB97X-D3(BJ)": {"parts": [{"part": "Hf", "count": 1, "Hirshfeld_charge_e": 0.18}, {"part": "NEt2", "count": 3, "distances_Å": {"Hf–N": 2.069}, "Hirshfeld_charge_e": -0.39}], "angles_degrees": {"N–Hf–N": [106, 114, 115]}, "zero_point_energy_eV": 11.278, "atoms_Å": "Hf 0.000 0.000 0.000; C 4.031 -1.182 0.511; C 3.152 0.034 0.192; N 1.968 -0.264 -0.585; C 2.183 -0.828 -1.903; C 2.935 0.078 -2.882; H 3.441 -1.959 1.022; H 4.459 -1.629 -0.401; H 4.873 -0.894 1.166; H 3.781 0.806 -0.300; H 2.819 0.480 1.145; H 1.186 -1.038 -2.340; H 2.703 -1.810 -1.849; H 3.963 0.287 -2.540; H 3.002 -0.395 -3.877; H 2.400 1.036 -2.982; C -3.396 -1.879 -0.939; C -2.524 -1.354 0.205; N -1.125 -1.734 0.152; C -0.880 -3.131 0.400; C 0.609 -3.452 0.460; H -2.996 -1.519 -1.899; H -4.435 -1.519 -0.834; H -3.421 -2.981 -0.960; H -2.581 -0.241 0.167; H -2.975 -1.656 1.179; H -1.356 -3.436 1.361; H -1.346 -3.774 -0.377; H 0.772 -4.526 0.657; H 1.102 -2.868 1.253; H 1.106 -3.193 -0.488; C -0.621 -0.554 3.432; C -0.193 0.882 3.146; N 0.051 1.108 1.745; C 0.630 2.400 1.429; C -0.267 3.610 1.701; H -0.793 -0.704 4.511; H -1.550 -0.801 2.895; H 0.147 -1.267 3.093; H -0.973 1.566 3.542; H 0.726 1.110 3.734; H 1.600 2.533 1.963; H 0.870 2.412 0.341; H 0.234 4.543 1.387; H -1.204 3.508 1.133; H -0.513 3.704 2.772"}}], "notes_on_the_results": {"doubts": ["In the reference determinant of B2GP-PLYP-D3(BJ), Hf(NEt2)2⁻ is a mixture of spins (⟨S²⟩ is 0.90, against 0.75 for a pure doublet), which makes B2GP-PLYP-D3(BJ) less sure.", "Hf(NEt2)3⁻ holds its electron so weakly that more diffuse functions might bind it markedly more."]}, "run_times": ["ωB97X-D3(BJ) relaxations of a neutral species, with its vibrations, and its single points in four functionals and with spin–orbit coupling, and its ions at that structure, its Hartree–Fock orbitals and its dipole in small fields, in PySCF (46 atoms): 5,933 s on 32 vCPUs (Intel Xeon).", "search over the ions' shapes, conformers and spins, with the learned potential OrbMol-v2, 3 runs (15 to 46 atoms): 168 to 843 s each on 4 vCPUs (AMD EPYC).", "ωB97X-D3(BJ) relaxations of a cation, with its vibrations, and its single points in four functionals and with spin–orbit coupling, in PySCF (46 atoms): 3,801 s on 32 vCPUs (Intel Xeon).", "ωB97X-D3(BJ) relaxations of an anion, with its vibrations, and its single points in four functionals and with spin–orbit coupling, in PySCF (46 atoms): 7,857 s on 32 vCPUs (AMD EPYC).", "search over shapes, conformers and spins, with the learned potential OrbMol-v2 (31 atoms): 433 s on 4 vCPUs (AMD EPYC).", "ωB97X-D3(BJ) relaxations of a neutral species, with its vibrations, and its single points in four functionals and with spin–orbit coupling, and its ions at that structure, its Hartree–Fock orbitals and its dipole in small fields, in PySCF (31 atoms): 3,198 s on 16 vCPUs (Intel Xeon).", "ωB97X-D3(BJ) relaxations of a cation, with its vibrations, and its single points in four functionals and with spin–orbit coupling, in PySCF (31 atoms): 1,936 s on 16 vCPUs (AMD EPYC).", "ωB97X-D3(BJ) relaxations of an anion, with its vibrations, and its single points in four functionals and with spin–orbit coupling, in PySCF (31 atoms): 8,758 s on 16 vCPUs (Intel Xeon).", "ωB97X-D3(BJ) relaxations of a neutral species, with its vibrations, and its single points in four functionals and with spin–orbit coupling, and its ions at that structure, its Hartree–Fock orbitals and its dipole in small fields, in PySCF (15 atoms): 705 s on 4 vCPUs (AMD EPYC).", "ωB97X-D3(BJ) relaxations of a cation, with its vibrations, and its single points in four functionals and with spin–orbit coupling, in PySCF (15 atoms): 371 s on 4 vCPUs (AMD EPYC).", "ωB97X-D3(BJ) relaxations of an anion, with its vibrations, and its single points in four functionals and with spin–orbit coupling, in PySCF (15 atoms): 432 s on 4 vCPUs (AMD EPYC)."]}